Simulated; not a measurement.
{"formula": "LaZnAl2", "space_group": "Pnma", "property": "orbital make-up of the electronic states", "method": {"name": "r²SCAN, with Löwdin's projections of the states", "program": "our DFT code", "known_error": "In our tests on 61 crystals, our DFT code and VASP agreed within 0.05 eV on a centre and 1 point on a share nine times in ten, but another choice of orbitals often changes a share by 10 to 60% of itself, and typically moves a centre by 0.1 eV, or by 0.3 for an early metal's d and 0.7 for a metal's p."}, "notes": ["Our DFT code projects the states on free atoms' orbitals, made orthogonal by Löwdin's method, and our own script averages over energy, so counts and shares are approximate.", "A shell's centre is the mean energy of the middle 80% of its filled states, over all its element's atoms, and its marks are the means around their 10% and 90% points. Its count includes its share of the bonds, so a formally empty shell has one too.", "In our tests against measurement (in arXiv:1505.05245 and arXiv:2007.11150), r²SCAN put the d states of Zn and Cd 1.6 to 3.2 eV too high.", "Energies are from the Fermi level, and states are counted down to −12 eV, or −17 for La 5d, Zn 3d and Al 3p. A shell may have gaps between its marks, so its centre is a mean and needn't be a level. Weight in a distant band can pull a mark far out, and the centre too.", "Densities of states are of both spins, and are converged to about 5%, except beside narrow peaks and in dips. Those at the Fermi level are averaged over about 0.1 eV, so beside a steep edge they take in its tail.", "The rest of the states lies in shells that aren't named, such as most elements' outer s, or in no orbital, as between the atoms. Most metals' empty p shells aren't projected on, so their neighbours' counts and shares take in part of that weight.", "The d shell of La is wide enough to take in part of the neighbours' states, so its weight in the filled states and at the Fermi level can be too high.", "The f shell of La is empty in the free atom, so its count is mixed in from other states, and its weight in the filled states and at the Fermi level depends much on the projection."], "values": {"filled_shells": {"La 5d": {"electrons_per_atom": 2.3, "centre_eV": -1.69, "lower_mark_eV": -5.5, "upper_mark_eV": -0.2}, "La 4f": {"electrons_per_atom": 0.1, "centre_eV": -1.27, "lower_mark_eV": -4.3, "upper_mark_eV": -0.2}, "Zn 3d": {"electrons_per_atom": 9.9, "centre_eV": -7.43, "lower_mark_eV": -7.6, "upper_mark_eV": -7.2}, "Al 3p": {"electrons_per_atom": 2.5, "centre_eV": -2.37, "lower_mark_eV": -6.6, "upper_mark_eV": -0.5}}, "states_at_the_fermi_level_per_eV_per_atom": 0.48, "mean_states_per_eV_per_atom_in_ranges_from_the_fermi_level": {"−1.5 to 0 eV": 0.68, "−0.3 to 0 eV": 0.56, "0 to 0.3 eV": 0.42, "0 to 1.5 eV": 0.34}, "shares_at_the_fermi_level_percent": {"La 5d": 44, "Al 3p": 40, "La 4f": 4, "Zn 3d": 1, "the rest": 10}, "states_at_the_fermi_level_per_eV_per_atom_of_its_element": {"La 5d": 0.86, "La 4f": 0.086, "Zn 3d": 0.017, "Al 3p": 0.39}}, "structure": {"cell": {"a": 7.422, "b": 4.228, "c": 11.361}, "sites": [["La", "4c", 0.1416, 0.25, 0.1371], ["Zn", "4c", 0.0293, 0.25, 0.6552], ["Al", "4c", 0.1901, 0.25, 0.8471], ["Al", "4c", 0.1381, 0.25, 0.4398]], "relaxed_in": "r²SCAN", "starting_structure": "a calculated one from the Alexandria database"}, "ground_state": {"method": "r²SCAN", "program": "our DFT code", "energy_above_hull_meV_per_atom": 73, "magnetic_order": "none"}, "notes_on_the_results": {"notes": ["Within 1.5 eV of the Fermi level the density of states, per eV and atom and averaged over about 0.1 eV, is highest (0.82) at −0.85 eV. It stays above half of that from −1.63 to +0.18 eV, which reaches beyond those 1.5 eV. Within 1.5 eV of the Fermi level it is lowest (0.18) at +0.85 eV."]}, "run_times": {"this_property": ["Our DFT code, r²SCAN single point with density of states (16 atoms, 135 k-points, 864-point k-mesh for the density of states): 61 s on 16 vCPUs (Intel Xeon)."]}}